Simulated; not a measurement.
{"series": "surface segregation, as the cover changes (dopant: Si; crystal: Ge; face: (110))", "what_changes": "the cover", "about": "These values are gathered from the members' own records, and the series may have further members that aren't given here. A pair of members is compared in the methods that have both. The methods disagree on it if two put it in opposite orders, each by more than any stated margin, and it's otherwise too close to tell if one is within that margin. Signs are counted likewise. A percentage is null where the mean size is within the margin. Agreement between methods doesn't show that they're right.", "quantities": [{"quantity": "the segregation energy from a deep layer to the lowest site in the outermost layer of the atoms that it replaces, with any cover left in place, in eV", "methods_and_checks": ["Plane-wave PAW DFT on slabs in the DFT code, with no zero-point terms. The structures were relaxed with r²SCAN+rVV10, and any other method is a single point on those. This sort of step missed our check against measurements. Against 6 measured segregation enthalpies on Si(001) and Ge(001), r²SCAN+rVV10 was off by 0.29 eV on average (53% of their mean size), and too low in 4. On the same structures the error was 0.30 eV (53%) in HSE06-D3(BJ), 0.26 eV (47%) in rev-vdW-DF2, 0.28 eV (51%) in RPBE. Of 9 differences over 0.3 eV between those cases, r²SCAN+rVV10 had the right sign in 8, and was off by 0.39 eV (72%) on average. The references are all one laboratory's, from growth that may not have reached equilibrium, and no compound was checked. RPBE has no dispersion term, so can put a state that dispersion binds, as it does a large adsorbed molecule, far too high. The methods' agreement is therefore also counted without it. "], "members": [{"member": "Cl", "r²SCAN+rVV10": -0.44, "HSE06-D3(BJ)": -0.44, "rev-vdW-DF2": -0.42, "RPBE": -0.4, "ωB97M-V": -0.48}, {"member": "H", "r²SCAN+rVV10": -0.16, "HSE06-D3(BJ)": -0.15, "rev-vdW-DF2": -0.16, "RPBE": -0.15, "ωB97M-V": -0.15}], "agreement": {"margin": 0.03, "all methods but RPBE": {"on_each_member's_sign": {"agree": 2, "disagree": 0}, "on_each_pair's_order": {"agree": 1, "disagree": 0}}, "all methods": {"on_each_member's_sign": {"agree": 2, "disagree": 0}, "on_each_pair's_order": {"agree": 1, "disagree": 0}}, "HSE06-D3(BJ) against r²SCAN+rVV10": {"on_each_member's_sign": {"agree": 2, "disagree": 0}, "on_each_pair's_order": {"agree": 1, "disagree": 0}, "mean_difference": 0.005, "mean_absolute_difference_as_percent_of_the_mean_size": 1.7, "mean_absolute_difference_in_changes_between_members_as_percent_of_their_mean_size": 3.6}, "rev-vdW-DF2 against r²SCAN+rVV10": {"on_each_member's_sign": {"agree": 2, "disagree": 0}, "on_each_pair's_order": {"agree": 1, "disagree": 0}, "mean_difference": 0.01, "mean_absolute_difference_as_percent_of_the_mean_size": 3.3, "mean_absolute_difference_in_changes_between_members_as_percent_of_their_mean_size": 7.1}, "ωB97M-V against r²SCAN+rVV10": {"on_each_member's_sign": {"agree": 2, "disagree": 0}, "on_each_pair's_order": {"agree": 1, "disagree": 0}, "mean_difference": -0.015, "mean_absolute_difference_as_percent_of_the_mean_size": 8.3, "mean_absolute_difference_in_changes_between_members_as_percent_of_their_mean_size": 17.9}, "RPBE against r²SCAN+rVV10": {"on_each_member's_sign": {"agree": 2, "disagree": 0}, "on_each_pair's_order": {"agree": 1, "disagree": 0}, "mean_difference": 0.025, "mean_absolute_difference_as_percent_of_the_mean_size": 8.3, "mean_absolute_difference_in_changes_between_members_as_percent_of_their_mean_size": 10.7}}}, {"quantity": "the segregation energy from a deep layer to the lowest site in the second outermost layer of the atoms that it replaces, with any cover left in place, in eV", "methods_and_checks": ["Plane-wave PAW DFT on slabs in the DFT code, with no zero-point terms. The structures were relaxed with r²SCAN+rVV10, and any other method is a single point on those. This sort of step missed our check against measurements. Against 6 measured segregation enthalpies on Si(001) and Ge(001), r²SCAN+rVV10 was off by 0.29 eV on average (53% of their mean size), and too low in 4. On the same structures the error was 0.30 eV (53%) in HSE06-D3(BJ), 0.26 eV (47%) in rev-vdW-DF2, 0.28 eV (51%) in RPBE. Of 9 differences over 0.3 eV between those cases, r²SCAN+rVV10 had the right sign in 8, and was off by 0.39 eV (72%) on average. The references are all one laboratory's, from growth that may not have reached equilibrium, and no compound was checked. RPBE has no dispersion term, so can put a state that dispersion binds, as it does a large adsorbed molecule, far too high. The methods' agreement is therefore also counted without it. "], "members": [{"member": "Cl", "r²SCAN+rVV10": -0.09, "HSE06-D3(BJ)": -0.01, "rev-vdW-DF2": -0.16, "RPBE": -0.07, "ωB97M-V": -0.07}, {"member": "H", "r²SCAN+rVV10": -0.01, "HSE06-D3(BJ)": -0.02, "rev-vdW-DF2": -0.01, "RPBE": -0.01, "ωB97M-V": -0.01}], "agreement": {"margin": 0.03, "all methods but RPBE": {"on_each_member's_sign": {"agree": 0, "disagree": 0, "too_close_to_tell": 2}, "on_each_pair's_order": {"agree": 0, "disagree": 0, "too_close_to_tell": 1}}, "all methods": {"on_each_member's_sign": {"agree": 0, "disagree": 0, "too_close_to_tell": 2}, "on_each_pair's_order": {"agree": 0, "disagree": 0, "too_close_to_tell": 1}}, "HSE06-D3(BJ) against r²SCAN+rVV10": {"on_each_member's_sign": {"agree": 0, "disagree": 0, "too_close_to_tell": 2}, "on_each_pair's_order": {"agree": 0, "disagree": 0, "too_close_to_tell": 1}, "mean_difference": 0.035, "mean_absolute_difference_as_percent_of_the_mean_size": 90.0, "mean_absolute_difference_in_changes_between_members_as_percent_of_their_mean_size": 112.5}, "rev-vdW-DF2 against r²SCAN+rVV10": {"on_each_member's_sign": {"agree": 1, "disagree": 0, "too_close_to_tell": 1}, "on_each_pair's_order": {"agree": 1, "disagree": 0}, "mean_difference": -0.035, "mean_absolute_difference_as_percent_of_the_mean_size": 70.0, "mean_absolute_difference_in_changes_between_members_as_percent_of_their_mean_size": 87.5}, "ωB97M-V against r²SCAN+rVV10": {"on_each_member's_sign": {"agree": 1, "disagree": 0, "too_close_to_tell": 1}, "on_each_pair's_order": {"agree": 1, "disagree": 0}, "mean_difference": 0.01, "mean_absolute_difference_as_percent_of_the_mean_size": 20.0, "mean_absolute_difference_in_changes_between_members_as_percent_of_their_mean_size": 25.0}, "RPBE against r²SCAN+rVV10": {"on_each_member's_sign": {"agree": 1, "disagree": 0, "too_close_to_tell": 1}, "on_each_pair's_order": {"agree": 1, "disagree": 0}, "mean_difference": 0.01, "mean_absolute_difference_as_percent_of_the_mean_size": 20.0, "mean_absolute_difference_in_changes_between_members_as_percent_of_their_mean_size": 25.0}}}]}